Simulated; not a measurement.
{"series": "Ions by the loss of X from B(NH2)X, in the gas", "what_changes": "the ligand X", "about": "These values are gathered from the members' own records, and the series may have further members that aren't given here. A pair of members is compared in the methods that have both. The methods disagree on it if two put it in opposite orders, each by more than any stated margin, and it's otherwise too close to tell if one is within that margin. Signs are counted likewise. A percentage is null where the mean size is within the margin. Agreement between methods doesn't show that they're right.", "quantities": [{"quantity": "the threshold at 0 K of dissociative attachment, with the electron on what is lost, in eV", "methods_and_checks": ["A threshold is the least energy that an electron has to bring for the parts at rest, with no barrier or resonance calculated, and a negative one means that the step gives out energy. Single points in PySCF, in a triple-zeta basis with diffuse functions (quadruple zeta for CCSD(T)), on ωB97X-D3(BJ) structures, with a shared spin–orbit shift and, unless the value is vertical, zero-point energy. A member may never have been made. Each ion has the lowest form that any start reached. Other isomers weren't searched for, and may lie lower. Thresholds of attachment aren't checked against measurements."], "members": [{"member": "e⁻ + BH(NH2) → B(NH2) + H⁻ (X = H)", "ωB97M-V": 2.09, "PBE0-D3(BJ)": 2.56, "r²SCAN-D4": 2.6, "B2GP-PLYP-D3(BJ)": 2.51, "CCSD(T)": 2.16}, {"member": "e⁻ + BMe(NH2) → B(NH2) + CH3⁻ (X = Me)", "ωB97M-V": 2.79, "PBE0-D3(BJ)": 3.27, "r²SCAN-D4": 3.27, "B2GP-PLYP-D3(BJ)": 3.02, "CCSD(T)": 2.76}, {"member": "e⁻ + BF(NH2) → B(NH2) + F⁻ (X = F)", "ωB97M-V": 2.12, "PBE0-D3(BJ)": 2.54, "r²SCAN-D4": 2.65, "B2GP-PLYP-D3(BJ)": 2.29, "CCSD(T)": 2.12}, {"member": "e⁻ + BCl(NH2) → B(NH2) + Cl⁻ (X = Cl)", "ωB97M-V": 0.04, "PBE0-D3(BJ)": 0.5, "r²SCAN-D4": 0.58, "B2GP-PLYP-D3(BJ)": 0.26, "CCSD(T)": 0.08}, {"member": "e⁻ + B(NH2)2 → B(NH2) + NH2⁻ (X = NH2, amido)", "ωB97M-V": 3.14, "PBE0-D3(BJ)": 3.62, "r²SCAN-D4": 3.63, "B2GP-PLYP-D3(BJ)": 3.33, "CCSD(T)": 3.06}], "agreement": {"margin": 0.05, "all methods": {"on_each_member's_sign": {"agree": 4, "disagree": 0, "too_close_to_tell": 1}, "on_each_pair's_order": {"agree": 9, "disagree": 0, "too_close_to_tell": 1}}, "PBE0-D3(BJ) against ωB97M-V": {"on_each_member's_sign": {"agree": 4, "disagree": 0, "too_close_to_tell": 1}, "on_each_pair's_order": {"agree": 9, "disagree": 0, "too_close_to_tell": 1}, "mean_difference": 0.462, "mean_absolute_difference_as_percent_of_the_mean_size": 22.7, "mean_absolute_difference_in_changes_between_members_as_percent_of_their_mean_size": 2.0}, "r²SCAN-D4 against ωB97M-V": {"on_each_member's_sign": {"agree": 4, "disagree": 0, "too_close_to_tell": 1}, "on_each_pair's_order": {"agree": 9, "disagree": 0, "too_close_to_tell": 1}, "mean_difference": 0.51, "mean_absolute_difference_as_percent_of_the_mean_size": 25.0, "mean_absolute_difference_in_changes_between_members_as_percent_of_their_mean_size": 2.3}, "B2GP-PLYP-D3(BJ) against ωB97M-V": {"on_each_member's_sign": {"agree": 4, "disagree": 0, "too_close_to_tell": 1}, "on_each_pair's_order": {"agree": 9, "disagree": 0, "too_close_to_tell": 1}, "mean_difference": 0.246, "mean_absolute_difference_as_percent_of_the_mean_size": 12.1, "mean_absolute_difference_in_changes_between_members_as_percent_of_their_mean_size": 7.8}, "CCSD(T) against ωB97M-V": {"on_each_member's_sign": {"agree": 4, "disagree": 0, "too_close_to_tell": 1}, "on_each_pair's_order": {"agree": 9, "disagree": 0, "too_close_to_tell": 1}, "mean_difference": 0.0, "mean_absolute_difference_as_percent_of_the_mean_size": 2.2, "mean_absolute_difference_in_changes_between_members_as_percent_of_their_mean_size": 5.4}}}, {"quantity": "the threshold at 0 K of dissociative ionisation, in eV", "methods_and_checks": ["A threshold is the least energy that an electron has to bring for the parts at rest, with no barrier or resonance calculated, and a negative one means that the step gives out energy. Single points in PySCF, in a triple-zeta basis with diffuse functions (quadruple zeta for CCSD(T)), on ωB97X-D3(BJ) structures, with a shared spin–orbit shift and, unless the value is vertical, zero-point energy. A member may never have been made. Each ion has the lowest form that any start reached. Other isomers weren't searched for, and may lie lower. The check that follows covers only the members that are marked as within it. On 16 measured thresholds of dissociative ionisation (of halomethanes, three hydrides and three carbonyls), ωB97M-V is off by a mean of 0.25 eV (2.1%), which passes the limit of 3% that was set beforehand, as do its trends."], "members": [{"member": "e⁻ + BH(NH2) → B(NH2)⁺ + H + 2 e⁻ (X = H)", "ωB97M-V": 11.89, "PBE0-D3(BJ)": 11.92, "r²SCAN-D4": 11.91, "B2GP-PLYP-D3(BJ)": 11.85, "CCSD(T)": 11.96}, {"member": "e⁻ + BMe(NH2) → B(NH2)⁺ + CH3 + 2 e⁻ (X = Me)", "ωB97M-V": 11.88, "PBE0-D3(BJ)": 11.97, "r²SCAN-D4": 11.77, "B2GP-PLYP-D3(BJ)": 11.81, "CCSD(T)": 11.89}, {"member": "e⁻ + BF(NH2) → B(NH2)⁺ + F + 2 e⁻ (X = F)", "ωB97M-V": 14.49, "PBE0-D3(BJ)": 14.54, "r²SCAN-D4": 14.57, "B2GP-PLYP-D3(BJ)": 14.48, "CCSD(T)": 14.54}, {"member": "e⁻ + BCl(NH2) → B(NH2)⁺ + Cl + 2 e⁻ (X = Cl)", "ωB97M-V": 12.66, "PBE0-D3(BJ)": 12.8, "r²SCAN-D4": 12.78, "B2GP-PLYP-D3(BJ)": 12.61, "CCSD(T)": 12.67}, {"member": "e⁻ + B(NH2)2 → B(NH2)⁺ + NH2 + 2 e⁻ (X = NH2, amido)", "ωB97M-V": 12.85, "PBE0-D3(BJ)": 12.94, "r²SCAN-D4": 12.79, "B2GP-PLYP-D3(BJ)": 12.82, "CCSD(T)": 12.86}], "agreement": {"margin": 0.05, "all methods": {"on_each_member's_sign": {"agree": 5, "disagree": 0}, "on_each_pair's_order": {"agree": 8, "disagree": 0, "too_close_to_tell": 2}}, "PBE0-D3(BJ) against ωB97M-V": {"on_each_member's_sign": {"agree": 5, "disagree": 0}, "on_each_pair's_order": {"agree": 9, "disagree": 0, "too_close_to_tell": 1}, "mean_difference": 0.08, "mean_absolute_difference_as_percent_of_the_mean_size": 0.6, "mean_absolute_difference_in_changes_between_members_as_percent_of_their_mean_size": 4.2}, "r²SCAN-D4 against ωB97M-V": {"on_each_member's_sign": {"agree": 5, "disagree": 0}, "on_each_pair's_order": {"agree": 8, "disagree": 0, "too_close_to_tell": 2}, "mean_difference": 0.01, "mean_absolute_difference_as_percent_of_the_mean_size": 0.6, "mean_absolute_difference_in_changes_between_members_as_percent_of_their_mean_size": 9.7}, "B2GP-PLYP-D3(BJ) against ωB97M-V": {"on_each_member's_sign": {"agree": 5, "disagree": 0}, "on_each_pair's_order": {"agree": 9, "disagree": 0, "too_close_to_tell": 1}, "mean_difference": -0.04, "mean_absolute_difference_as_percent_of_the_mean_size": 0.3, "mean_absolute_difference_in_changes_between_members_as_percent_of_their_mean_size": 2.3}, "CCSD(T) against ωB97M-V": {"on_each_member's_sign": {"agree": 5, "disagree": 0}, "on_each_pair's_order": {"agree": 9, "disagree": 0, "too_close_to_tell": 1}, "mean_difference": 0.03, "mean_absolute_difference_as_percent_of_the_mean_size": 0.2, "mean_absolute_difference_in_changes_between_members_as_percent_of_their_mean_size": 2.6}}}]}